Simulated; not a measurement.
{"material": "amorphous Si₈₉Y₁₁ oxide", "family": "silicate glasses and oxynitrides", "design": {"base": "Si", "second": "Y", "second_percent": 11, "third": null, "third_percent": 0, "fourth": null, "fourth_percent": 0, "nitrogen": 0}, "nominal_atomic_percent": {"O": 66.04, "Si": 30.22, "Y": 3.74}, "method": "One cell of this glass, which learned potentials quenched from the melt and DFT then relaxed. One cell's values scatter about the glass's. Springs kept the hot anions from pairing. So fast a quench leaves more disorder than a real glass has, and the composition may really crystallise or unmix. VASP then calculated the cells in r²SCAN+rVV10 at one k-point, without spin. A cell counts as relaxed if no force is over 0.15 eV/Å. A learned potential proposes how the ions follow a strain or a field, and directions in which it slides are pinned. That can leave one cell's modulus a fifth too high. The moduli are Voigt's averages, an upper bound. Neighbours are counted within 1.32 times the cation's usual distance to its three nearest anions, and their means are over the cations. The mean bond length averages each kind of bond's median. The formation energy is from the elements' crystals and molecules, whose runs had their own cutoff and k-meshes, with no correction. The electrons' responses are plain r²SCAN's. The spectrum is of independent electrons on a finer mesh, with the empty bands raised by HSE06's shift. Tauc's line is fitted where α is 30,000 to 200,000 per cm, and no gap is given where it ends well below the cells' lowest transitions. The index is at 633 nm, from ε∞ in a finite field, with that spectrum's dispersion.", "check_against_measurements": {"summary": "Against measurements on dense films and bulk glasses of oxides and oxynitrides, this method's mean error, and its root-mean-square error in a change, were: density 1% low and 5% (45 cases); Young's modulus 18% low and 21% (29 cases); index 1% high and 3% (34 cases); dielectric constant κ 3% low and 37% (76 cases); Tauc gap 13% low and 23% (31 cases, and 1 with no value). Over amorphous materials of all sorts, they were 1% high and 2% for 50 bond lengths, and 1% high and 13% for 53 coordination numbers. No formation energy or thermal conductivity was compared.", "properties": {"density": {"bar": "met", "least_change_taken_as_resolved": "12%"}, "Young's modulus": {"bar": "missed, with an error in a change of 21% (23% among films), against a bar of 11% and 64% for predicting no change", "least_change_taken_as_resolved": "26%"}, "refractive index": {"bar": "missed, with an error in a change of 4.1% among films, against a bar of 3.5% and 19% for predicting no change", "least_change_taken_as_resolved": "7%"}, "dielectric constant κ": {"bar": "missed, with an error in a change of 37% (45% among films), against a bar of 15% and 90% for predicting no change", "least_change_taken_as_resolved": "45%"}, "Tauc gap": {"bar": "missed, with an error in a change of 23%, against a bar of 9% and 39% for predicting no change", "least_change_taken_as_resolved": "26%"}, "mean bond length": {"bar": "missed, with an error in a change of 2.7% among films, against a bar of 2% and 22% for predicting no change", "least_change_taken_as_resolved": "4%"}, "mean coordination number": {"bar": "missed, with an error in a change of 13% (15% among films), against a bar of 10% and 69% for predicting no change", "least_change_taken_as_resolved": "17%"}}}, "atoms_in_the_cell": {"O": 66, "Si": 30, "Y": 4}, "density_g_per_cm3": 2.519, "youngs_modulus_gpa": 54.447, "mean_coordination": 4.147, "mean_bond_length_angstrom": 1.711, "formation_energy_ev_per_atom": -3.054, "static_dielectric_constant": 4.86, "refractive_index": 1.516, "tauc_gap_ev": 7.062, "bulk_modulus_gpa": 28.751, "shear_modulus_gpa": 22.986, "electronic_dielectric_constant": 2.27, "hse06_gap_between_levels_at_gamma_ev": 6.319, "failures": [], "structure_from_the_learned_potential": {"cubic_cell_side_angstrom": 11.43, "positions_angstrom": {"O": [[5.088, 0.022, 10.898], [10.918, 9.364, 5.722], [2.697, 9.429, 4.907], [0.606, 1.552, 0.814], [11.233, 4.347, 11.139], [6.648, 10.574, 8.897], [2.493, 0.182, 10.801], [1.547, 10.01, 7.18], [10.053, 8.958, 3.241], [7.904, 2.345, 7.169], [8.374, 9.686, 5.047], [3.65, 7.118, 9.432], [0.248, 6.156, 1.476], [8.378, 3.859, 9.175], [1.864, 2.779, 10.298], [5.231, 5.728, 4.616], [0.822, 5.069, 5.738], [6.93, 5.461, 11.275], [3.999, 10.888, 6.697], [1.126, 2.054, 3.396], [6.75, 1.702, 9.556], [10.599, 4.332, 7.752], [5.104, 6.241, 7.253], [9.714, 10.723, 1.315], [7.142, 2.487, 4.638], [10.649, 11.141, 7.6], [9.163, 5.522, 1.24], [5.085, 8.106, 0.654], [8.513, 8.666, 8.51], [6.575, 7.97, 4.245], [0.901, 7.625, 9.627], [0.636, 10.668, 2.669], [1.241, 7.827, 3.211], [8.555, 8.734, 11.346], [0.339, 0.837, 9.653], [2.589, 6.888, 5.241], [10.821, 3.667, 2.164], [1.979, 6.105, 7.784], [3.713, 8.438, 7.233], [2.406, 7.705, 0.878], [0.054, 2.602, 5.874], [7.637, 11.274, 11.233], [3.914, 0.883, 4.513], [7.566, 3.577, 1.81], [9.543, 7.271, 5.252], [9.841, 4.548, 5.226], [6.744, 6.135, 2.291], [5.896, 3.882, 6.499], [3.81, 8.071, 3.022], [2.129, 5.363, 10.392], [9.956, 10.477, 10.116], [1.801, 3.808, 1.261], [5.926, 8.085, 8.923], [11.362, 8.699, 1.029], [10.04, 1.486, 3.943], [3.401, 4.612, 6.125], [3.566, 1.154, 1.525], [3.531, 10.098, 1.317], [5.831, 10.53, 4.758], [5.735, 1.219, 6.465], [9.574, 6.157, 9.512], [6.526, 8.999, 6.7], [0.671, 0.243, 5.317], [8.484, 5.69, 7.152], [7.743, 5.546, 4.531], [9.28, 1.381, 9.151]], "Si": [[3.759, 0.065, 0.393], [4.947, 5.095, 6.101], [11.079, 4.101, 6.231], [3.763, 8.457, 1.413], [1.444, 4.12, 11.091], [4.882, 0.214, 5.553], [10.403, 0.265, 9.097], [10.654, 4.967, 1.103], [2.086, 6.611, 9.341], [6.806, 9.312, 5.142], [1.352, 1.317, 10.784], [0.024, 1.569, 4.615], [0.764, 2.732, 1.931], [6.495, 0.2, 10.127], [6.657, 2.489, 6.132], [8.904, 10.314, 11.418], [7.046, 9.148, 8.214], [0.22, 10.585, 6.456], [4.583, 7.461, 8.166], [6.503, 6.395, 3.867], [7.537, 5.055, 1.254], [9.259, 5.022, 8.463], [10.835, 9.856, 2.126], [9.72, 8.826, 4.799], [0.968, 7.581, 1.615], [2.587, 7.999, 4.092], [8.035, 2.334, 8.773], [2.202, 5.685, 6.256], [2.99, 9.678, 6.532], [8.893, 5.855, 5.609]], "Y": [[8.728, 3.143, 3.529], [2.579, 0.099, 3.125], [10.239, 8.113, 9.801], [6.72, 7.496, 10.992]]}}, "structure_relaxed_by_dft": {"cubic_cell_side_angstrom": 11.411, "positions_angstrom": {"O": [[5.068, 0.014, 10.864], [10.908, 9.342, 5.704], [2.696, 9.419, 4.901], [0.605, 1.544, 0.816], [11.212, 4.329, 11.115], [6.658, 10.554, 8.885], [2.471, 0.15, 10.776], [1.545, 9.982, 7.179], [10.049, 8.919, 3.22], [7.908, 2.365, 7.154], [8.367, 9.667, 5.016], [3.656, 7.115, 9.425], [0.234, 6.149, 1.465], [8.355, 3.859, 9.183], [1.878, 2.767, 10.286], [5.211, 5.715, 4.608], [0.8, 5.077, 5.741], [6.902, 5.429, 11.236], [3.995, 10.883, 6.688], [1.126, 2.053, 3.399], [6.722, 1.706, 9.527], [10.571, 4.326, 7.758], [5.105, 6.232, 7.24], [9.7, 10.709, 1.319], [7.128, 2.492, 4.624], [10.625, 11.12, 7.582], [9.127, 5.496, 1.243], [5.091, 8.095, 0.649], [8.526, 8.656, 8.476], [6.556, 7.958, 4.227], [0.911, 7.63, 9.63], [0.642, 10.654, 2.67], [1.238, 7.82, 3.199], [8.536, 8.728, 11.335], [0.328, 0.848, 9.631], [2.582, 6.88, 5.234], [10.8, 3.659, 2.162], [1.974, 6.113, 7.777], [3.723, 8.427, 7.221], [2.411, 7.678, 0.87], [0.074, 2.597, 5.883], [7.62, 11.278, 11.221], [3.907, 0.908, 4.512], [7.521, 3.552, 1.803], [9.537, 7.248, 5.244], [9.811, 4.52, 5.229], [6.718, 6.124, 2.274], [5.881, 3.871, 6.497], [3.81, 8.056, 3.018], [2.125, 5.358, 10.376], [9.931, 10.47, 10.103], [1.801, 3.802, 1.263], [5.939, 8.068, 8.907], [11.355, 8.694, 1.009], [10.027, 1.48, 3.953], [3.382, 4.601, 6.124], [3.542, 1.155, 1.504], [3.527, 10.074, 1.315], [5.814, 10.515, 4.738], [5.754, 1.205, 6.461], [9.548, 6.158, 9.522], [6.528, 8.992, 6.682], [0.684, 0.24, 5.314], [8.461, 5.683, 7.148], [7.725, 5.539, 4.518], [9.251, 1.38, 9.133]], "Si": [[3.744, 0.053, 0.383], [4.93, 5.081, 6.093], [11.054, 4.09, 6.236], [3.763, 8.436, 1.408], [1.448, 4.111, 11.074], [4.879, 0.224, 5.542], [10.377, 0.269, 9.077], [10.623, 4.955, 1.094], [2.092, 6.611, 9.336], [6.796, 9.301, 5.12], [1.35, 1.306, 10.764], [0.033, 1.568, 4.62], [0.763, 2.726, 1.934], [6.478, 0.206, 10.106], [6.656, 2.49, 6.122], [8.882, 10.31, 11.406], [7.053, 9.132, 8.194], [0.223, 10.562, 6.446], [4.59, 7.451, 8.156], [6.48, 6.38, 3.851], [7.498, 5.025, 1.241], [9.233, 5.022, 8.468], [10.826, 9.839, 2.118], [9.712, 8.799, 4.78], [0.97, 7.565, 1.602], [2.583, 7.989, 4.085], [8.014, 2.341, 8.76], [2.189, 5.682, 6.251], [2.992, 9.668, 6.529], [8.872, 5.836, 5.601]], "Y": [[8.71, 3.127, 3.506], [2.585, 0.107, 3.121], [10.237, 8.108, 9.794], [6.728, 7.467, 10.985]]}}, "run_times": ["melt and quench on the learned potential PET-MAD-S 1.6 (with VASP's single points, to correct its pressure), 6 runs (98 to 103 atoms): 5,059 to 6,545 s each on 4 vCPUs (AMD EPYC).", "r²SCAN+rVV10 relaxation in VASP, 6 runs (98 to 103 atoms): 278 to 855 s each on 16 vCPUs (AMD EPYC, Intel Xeon).", "r²SCAN response to a field in VASP, 4 runs (100 to 103 atoms): 1,241 to 1,868 s each on 16 vCPUs (AMD EPYC, Intel Xeon).", "r²SCAN+rVV10 force constants in VASP, 4 runs (100 to 103 atoms): 629 to 836 s each on 16 vCPUs (AMD EPYC, Intel Xeon).", "r²SCAN+rVV10 elastic constants in VASP, 5 runs (98 to 103 atoms): 740 to 3,076 s each on 16 vCPUs (AMD EPYC, Intel Xeon).", "HSE06 levels in VASP, 4 runs (100 to 103 atoms): 157 to 246 s each on 16 vCPUs (AMD EPYC, Intel Xeon).", "r²SCAN optical spectrum in VASP, 4 runs (100 to 103 atoms): 540 to 932 s each on 16 vCPUs (AMD EPYC).", "r²SCAN response to a field in VASP (again, by damped steps, as the Born charges had missed their sum rule) (100 atoms): 1,736 s on 16 vCPUs (Intel Xeon).", "r²SCAN+rVV10 elastic constants in VASP, with no result: 735 s on 16 vCPUs (Intel Xeon)."]}